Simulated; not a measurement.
{"formula": "Ca3Zn4Sn2", "space_group": "C2/m", "property": "relaxed structure and formation energy", "method": {"name": "r²SCAN", "program": "dft", "known_error": "On alloys and other crystals with few anions or none in our tests, it missed measured formation enthalpies by 0.05 eV per atom and volumes by 1.5% on average. Its competing phases and elements may have used any of our builds. Put on one zero, their energies agreed within 0.13 meV per atom in nine of ten, but about one magnetic run in fifty ended in another state."}, "notes": ["A learned potential took the relaxation's first steps, and DFT finished it. No distortion of lower symmetry was looked for, except any that an order of spins or orbitals brings, so the crystal may be unstable against one.", "The values with spin–orbit coupling rest on a further run, with no atom moved. All the others leave it out.", "The hull is built from a list of measured and predicted phases of these elements, in the same method. Most of those were relaxed by a learned potential and then loosely by DFT, which in a few left the potential's cell as it was.", "The states at the Fermi level are averaged over about 0.1 eV.", "A label such as Ca1 counts that element's sites, in the structure's order.", "The formation energy is relative to fcc Ca, hcp Zn and grey Sn.", "Our list of phases has no other structure of this formula, so none was compared.", "r²SCAN puts grey tin, the reference for Sn, about 0.1 eV per atom too far below white tin, the metal (against the real difference in Mehl et al., arXiv:2010.07168). So a metal's formation energy can be about 0.1 eV too high for each Sn atom, as our fit to measured intermetallics also finds, with a wide scatter. That changes its energy above the hull only where elemental Sn is a competing phase."], "structure": {"cell": {"a": 10.983, "b": 4.55, "c": 8.903, "beta": 110.42}, "sites": [["Ca", "2a", 0, 0, 0], ["Ca", "4i", 0.3336, 0, 0.33], ["Zn", "4i", 0.0605, 0, 0.4052], ["Zn", "4i", 0.2816, 0, 0.9611], ["Sn", "4i", 0.39, 0, 0.7261]], "relaxed_in": "r²SCAN", "before_relaxation": {"source": "a calculated one from the Alexandria database", "space_group": "C2/m", "cell": {"a": 10.942, "b": 4.632, "c": 8.987, "beta": 112.22}, "sites": [["Ca", "2a", 0, 0, 0], ["Ca", "4i", 0.3399, 0, 0.3257], ["Zn", "4i", 0.0755, 0, 0.4201], ["Zn", "4i", 0.2815, 0, 0.9607], ["Sn", "4i", 0.3793, 0, 0.7178]]}}, "values": {"formation_energy_eV_per_atom": -0.483, "energy_above_hull_meV_per_atom": 27, "cohesive_energy_eV_per_atom": 2.56, "band_gap_eV": 0.0, "states_at_fermi_level_per_eV_per_atom": 0.3, "unenhanced_sommerfeld_coefficient_mJ_per_K2_per_mol_of_atoms": 0.71, "density_g_per_cm3": 4.93, "volume_Å3_per_atom": 23.16, "magnetic_order": "none", "formation_energy_with_spin_orbit_eV_per_atom": -0.484, "band_gap_with_spin_orbit_eV": 0.0, "states_at_fermi_level_with_spin_orbit_per_eV_per_atom": 0.3, "dimensions_of_bonding": 3, "is_polar": false, "nearest_neighbours_Å": {"Zn–Zn": 2.49, "Zn–Sn": 2.7, "Ca–Zn": 3.13}, "neighbours": {"Ca1": "8 Zn (2 at 3.23, 4 at 3.24 and 2 at 3.43 Å), 4 Sn at 3.24 Å and 2 Ca at 3.81 Å", "Ca2": "8 Zn at 3.13 to 3.35 Å, 4 Sn (1 at 3.24, 2 at 3.26 and 1 at 3.36 Å) and 2 Ca at 3.81 and 3.85 Å", "Zn1": "1 Zn at 2.49 Å, 2 Sn at 2.70 Å and 6 Ca at 3.19 to 3.43 Å", "Zn2": "2 Zn at 2.54 Å, 1 Sn at 2.74 Å and 6 Ca at 3.13 to 3.35 Å", "Sn": "3 Zn (2 at 2.70 and 1 at 2.74 Å) and 6 Ca (3 at 3.24, 2 at 3.26 and 1 at 3.36 Å)"}, "lowest_mixture_of_other_formulas": [{"formula": "CaZnSn", "space_group": "P6_3mc", "share_of_atoms": 0.5, "formation_energy_eV_per_atom": -0.59, "structure_is_from": "the Materials Project"}, {"formula": "CaZn5", "space_group": "P6/mmm", "share_of_atoms": 0.333, "formation_energy_eV_per_atom": -0.263, "structure_is_from": "the Materials Project"}, {"formula": "Ca2Sn", "space_group": "Pnma", "share_of_atoms": 0.167, "formation_energy_eV_per_atom": -0.766, "structure_is_from": "the Materials Project"}], "energy_above_that_mixture_meV_per_atom": 27}, "notes_on_the_results": {"notes": ["The relaxed crystal is itself among the listed phases, one from Alexandria.", "No lower state came from starting with parallel spins."]}, "run_times": {"relaxation_and_ground_state": ["The learned potential PET-MAD, first guess at the structure, which DFT may not use (9 atoms): 14 s on 4 vCPUs (Intel Xeon).", "r²SCAN single point, 2 runs (9 atoms): 13 s (180 k-points, light settings) and 15 s (50 k-points, spin-polarised) on 4 vCPUs (AMD EPYC).", "r²SCAN single point, 3 runs (9 atoms): from 8 s (180 k-points, spin-polarised, light settings) to 14 s (480 k-points) on 16 vCPUs (AMD EPYC), summing to 31 s.", "r²SCAN relaxation, 2 runs (9 atoms): 14 s (192 k-points, 6 steps) and 21 s (480 k-points, 5 steps) on 16 vCPUs (AMD EPYC).", "r²SCAN single point with band energies (9 atoms, 240 k-points, bands at 264 k-points): 20 s on 16 vCPUs (AMD EPYC).", "r²SCAN single point with density of states (9 atoms, 100 k-points, 800-point k-mesh for the density of states): 16 s on 16 vCPUs (AMD EPYC).", "r²SCAN+SOC single point with density of states (9 atoms, 100 k-points, 800-point k-mesh for the density of states): 47 s on 16 vCPUs (AMD EPYC).", "Together these used 43 vCPU-minutes."]}}